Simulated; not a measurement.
{"formula": "Sb3Se2", "space_group": "R-3m", "property": "Bader charges", "method": {"name": "r²SCAN+rVV10, with Bader's analysis of the density", "program": "our DFT code", "known_error": "In our tests on over 100 crystals, our DFT code's and VASP's mean charges of an element differed by 0.01 e in the median, and by about 0.3 e at most, in perchlorates, where our DFT code's match a calculation with all the electrons."}, "notes": ["Sites are numbered by element in the order of the structure's list, and are given only where an element's atoms differ by 0.05 e or more.", "A Bader charge is not an oxidation state: in a salt it's usually smaller, and in an alloy it also counts how the atoms share the space.", "Our own script averages the atoms' charges, and gives any maximum of the density on a bond between two like atoms of a non-metal or metalloid to those atoms.", "Electrons between the atoms, as in an electride, count as an atom's unless the density has a maximum there.", "The values leave out spin–orbit coupling."], "structure": {"cell": {"a": 4.086, "c": 28.74}, "sites": [["Sb", "3a", 0, 0, 0], ["Sb", "6c", 0, 0, 0.1949], ["Se", "6c", 0, 0, 0.3903]], "relaxed_in": "r²SCAN+rVV10", "starting_structure": "a calculated one from the Alexandria database"}, "values": {"mean_charges_e": {"Sb": 0.44, "Se": -0.66}, "charges_of_unlike_sites_e": {"Sb1": 0.99, "Sb2": 0.17}, "mean_basin_volumes_Å3": {"Sb": 26.9, "Se": 28.9}}, "ground_state": {"method": "r²SCAN+rVV10", "program": "our DFT code", "energy_above_hull_meV_per_atom": 68, "magnetic_order": "none"}, "run_times": {"this_property": ["Our DFT code, r²SCAN+rVV10 single point with Bader charges (5 atoms, 722 k-points): 15 s on 4 vCPUs (AMD EPYC)."]}}